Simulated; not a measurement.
{"material": "GaN with Sc on 25% of the cation sites, with the dopants in quasi-random arrangement 4, stress-free", "series": ["GaN with 12 Sc on cation sites, in a cell of 48 formula units, stress-free: the dopants' arrangement changes", "GaN with n Sc on cation sites, in a cell of 48 formula units, with the dopants in quasi-random arrangement 4, stress-free: the number n changes"], "method": "Plane-wave PAW DFT in our DFT code, with static nuclei, in a neutral periodic cell of 48 formula units, Ga36Sc12N48. Structures were searched with the learned potential PET-MAD, which also proposed the steps, and relaxed on r²SCAN+rVV10's forces at the k-point (¼, ¼, ¼). Values in r²SCAN, PBEsol and LDA are each relaxed again in that functional, on its own lattice, and HSE06's are single points on the r²SCAN+rVV10 structures. Energies, gaps and charges are taken on four k-points that include Γ, after a search for lower electronic states, which also tries spin in the main method, and in the others if the gap is narrow. A gap is between the last filled and the first empty level there, a defect's included. The smooth cutoff is centred at 570 eV, or 510 eV in HSE06. The cell's size and c/a are free, and it keeps its hexagonal or cubic shape. The cations are in one fixed quasi-random arrangement. Coordinations are Hoppe's effective ones, with their weighted bond lengths. The layered structure is the wurtzite's own cell, relaxed with each column's mean buckling held at zero, so it needn't be a minimum. Rock salt and zinc blende have a quasi-random arrangement of their own. Two cells' levels are lined up by the mean electrostatic potential at their N atoms. There is no vibrational, surface or interface energy.", "known_errors": ["The checks against measurements give mean differences, for r²SCAN+rVV10 unless another method is named. Our marks were set beforehand. A value's is in brackets, and changes between compositions or stresses have to be within 50% of their size, with 80% going the right way.", "The lattice constant a, against AlScN and GaScN films: 0.8% off on 13 values (mark 1%); the changes are 31% off; 9 of 9 go the right way. This met our marks.", "The ratio c/a, against AlScN, AlBN, GaScN and ZnMgO films: 0.9% off on 20 values (mark 1.5%); the changes are 33% off; 12 of 12 go the right way. This met our marks.", "The HSE06 gap, against AlScN, AlBN, AlYN and ZnMgO films: 12% off on 13 values (mark 10%); the changes are 39% off; 7 of 8 go the right way. This missed our marks.", "The dopant's share past which rock salt is lower than wurtzite, against where it first appears in films: 33% off on 4 values (mark 25%). This missed our marks. It's 49% against 35 to 40% in AlScN, 37% against 58% in ZnMgO, and 19% against 30% in AlCrN.", "Other dopants weren't checked, nor the effects of vacancies or strain.", "VASP's r²SCAN+rVV10 differs by 1% on 7 energies (of 339 meV per formula unit on average).", "In undoped crystals, on 33 energies (of 350 meV per formula unit on average), the differences from the RPA are 3% for r²SCAN+rVV10, 5% for r²SCAN, 9% for PBEsol, 6% for LDA and 4% for HSE06.", "A doped cell's stress-free phases are searched twice, the second time harder. So a lower form may remain.", "Another quasi-random arrangement of the dopants changed 36 energies between phases by 5% on average, and 27 meV per formula unit at most."], "energy_over_the_wurtzite_phase_meV_per_formula_unit": {"layered hexagonal (held flat)": {"r²SCAN+rVV10": 267.9, "r²SCAN": 278.6, "PBEsol": 248.6, "LDA": 252.4, "HSE06": 275.7, "methods_agree_on_the_sign": "yes"}, "rock salt": {"r²SCAN+rVV10": 470.5, "r²SCAN": 527.1, "PBEsol": 445.7, "LDA": 442.2, "HSE06": 535.2, "methods_agree_on_the_sign": "yes"}, "zinc blende": {"r²SCAN+rVV10": 50.3, "r²SCAN": 50.1, "PBEsol": 45.7, "LDA": 45.8, "HSE06": 55.2, "methods_agree_on_the_sign": "yes"}}, "lowest_of_these": {"r²SCAN+rVV10": "wurtzite", "r²SCAN": "wurtzite", "PBEsol": "wurtzite", "LDA": "wurtzite", "HSE06": "wurtzite"}, "changes": {"from": "GaN with Sc on 25% of the cation sites, stress-free", "the wurtzite phase's own energy, in meV per formula unit": {"r²SCAN+rVV10": 2.2, "r²SCAN": 2.1, "PBEsol": 1.5, "LDA": 1.8, "HSE06": 2.0, "methods_agree_on_the_sign": "too close to tell"}, "the layered hexagonal (held flat) phase's energy over the wurtzite phase's, in meV per formula unit": {"r²SCAN+rVV10": -0.3, "r²SCAN": -0.2, "PBEsol": 0.3, "LDA": 0.3, "HSE06": -0.4, "methods_agree_on_the_sign": "too close to tell"}, "the rock salt phase's energy over the wurtzite phase's, in meV per formula unit": {"r²SCAN+rVV10": -1.9, "r²SCAN": -1.7, "PBEsol": -1.1, "LDA": -1.4, "HSE06": -1.6, "methods_agree_on_the_sign": "too close to tell"}, "the zinc blende phase's energy over the wurtzite phase's, in meV per formula unit": {"r²SCAN+rVV10": -1.6, "r²SCAN": -1.5, "PBEsol": -1.1, "LDA": -1.3, "HSE06": -1.4, "methods_agree_on_the_sign": "too close to tell"}, "the wurtzite phase's gap, in eV": {"r²SCAN+rVV10": 0.02, "r²SCAN": 0.02, "PBEsol": 0.03, "LDA": 0.03, "HSE06": 0.02, "methods_agree_on_the_sign": "too close to tell"}, "the wurtzite phase's last filled and first empty levels, in eV": {"HSE06": [-0.03, -0.01]}}, "phases": {"wurtzite": {"search": "PET-MAD relaxed 51 starts, of which 51 kept this phase, and r²SCAN+rVV10 refined 2.", "r²SCAN+rVV10": {"a_A": 3.266, "c_A": 5.199, "c_over_a": 1.592, "mean_u": 0.3829, "least_and_most_buckling_of_a_column_A": [0.48, 0.66], "volume_per_cation_site_A3": 24.01, "by_element": {"Ga": {"coordination": 4.0, "bond_A": 1.956, "bader_charge_e": 1.65}, "Sc": {"coordination": 4.0, "bond_A": 2.072, "bader_charge_e": 1.89}, "N": {"coordination": 3.9, "bond_A": 1.978, "bader_charge_e": -1.71}}}, "r²SCAN": {"a_A": 3.272, "c_A": 5.213}, "PBEsol": {"a_A": 3.267, "c_A": 5.204}, "LDA": {"a_A": 3.238, "c_A": 5.156}, "gap_eV": {"r²SCAN+rVV10": 2.85, "r²SCAN": 2.85, "PBEsol": 2.41, "LDA": 2.62, "HSE06": 3.68}}, "layered hexagonal (held flat)": {"r²SCAN+rVV10": {"a_A": 3.414, "c_A": 4.574, "c_over_a": 1.34, "mean_u": 0.5, "least_and_most_buckling_of_a_column_A": [0.0, 0.0], "volume_per_cation_site_A3": 23.08, "by_element": {"Ga": {"coordination": 3.9, "bond_A": 1.984, "bader_charge_e": 1.68}, "Sc": {"coordination": 4.6, "bond_A": 2.117, "bader_charge_e": 1.9}, "N": {"coordination": 4.0, "bond_A": 2.014, "bader_charge_e": -1.74}}}, "r²SCAN": {"a_A": 3.416, "c_A": 4.601}, "PBEsol": {"a_A": 3.417, "c_A": 4.574}, "LDA": {"a_A": 3.388, "c_A": 4.526}, "gap_eV": {"r²SCAN+rVV10": 2.01, "r²SCAN": 1.99, "PBEsol": 1.56, "LDA": 1.78, "HSE06": 2.79}, "last_filled_and_first_empty_levels'_shifts_from_the_wurtzite_phase_eV": {"HSE06": [0.84, -0.05]}}, "rock salt": {"search": "PET-MAD relaxed 51 starts, of which 51 kept this phase, and r²SCAN+rVV10 refined 2.", "r²SCAN+rVV10": {"a_A": 4.289, "volume_per_cation_site_A3": 19.72, "by_element": {"Sc": {"coordination": 6.0, "bond_A": 2.192, "bader_charge_e": 1.92}, "Ga": {"coordination": 5.9, "bond_A": 2.124, "bader_charge_e": 1.72}, "N": {"coordination": 5.9, "bond_A": 2.139, "bader_charge_e": -1.77}}}, "r²SCAN": {"a_A": 4.298}, "PBEsol": {"a_A": 4.292}, "LDA": {"a_A": 4.254}, "gap_eV": {"r²SCAN+rVV10": 2.0, "r²SCAN": 1.97, "PBEsol": 1.45, "LDA": 1.53, "HSE06": 2.71}, "last_filled_and_first_empty_levels'_shifts_from_the_wurtzite_phase_eV": {"HSE06": [0.61, -0.36]}}, "zinc blende": {"search": "PET-MAD relaxed 51 starts, of which 51 kept this phase, and r²SCAN+rVV10 refined 2.", "r²SCAN+rVV10": {"a_A": 4.583, "volume_per_cation_site_A3": 24.07, "by_element": {"Sc": {"coordination": 4.0, "bond_A": 2.068, "bader_charge_e": 1.88}, "Ga": {"coordination": 4.0, "bond_A": 1.958, "bader_charge_e": 1.63}, "N": {"coordination": 3.9, "bond_A": 1.98, "bader_charge_e": -1.69}}}, "r²SCAN": {"a_A": 4.593}, "PBEsol": {"a_A": 4.586}, "LDA": {"a_A": 4.544}, "gap_eV": {"r²SCAN+rVV10": 2.8, "r²SCAN": 2.8, "PBEsol": 2.36, "LDA": 2.57, "HSE06": 3.62}, "last_filled_and_first_empty_levels'_shifts_from_the_wurtzite_phase_eV": {"HSE06": [-0.12, -0.18]}}}, "r²SCAN+rVV10_structure_of_the_wurtzite_phase": {"cell_A": [[9.798, 0.0, 0.0], [0.0, 11.314, 0.0], [0.0, 0.0, 10.398]], "fractional_positions": {"Ga": "0.0007 0.0007 0.9985; 0.1604 0.2515 0.0031; 0.0042 0.1668 0.2490; 0.1667 0.4203 0.2521; 0.0007 0.9967 0.5023; 0.0037 0.1668 0.7522; 0.1636 0.4159 0.7509; 0.0001 0.4985 0.0005; 0.1613 0.7508 0.0010; 0.0044 0.6644 0.2507; 0.1666 0.9183 0.2523; 0.0036 0.5033 0.5009; 0.1656 0.7501 0.4993; 0.0025 0.6660 0.7506; 0.1616 0.9140 0.7483; 0.3296 0.1669 0.2524; 0.4916 0.4156 0.2560; 0.3313 0.9960 0.5053; 0.4946 0.2505 0.5043; 0.3264 0.1687 0.7497; 0.4954 0.4208 0.7479; 0.4991 0.7526 0.9970; 0.3286 0.6662 0.2529; 0.3287 0.5040 0.5027; 0.4972 0.7490 0.5046; 0.3300 0.6711 0.7491; 0.5015 0.9129 0.7534; 0.6722 0.9984 0.0009; 0.8421 0.2484 0.0002; 0.8430 0.4148 0.2514; 0.8402 0.2509 0.5016; 0.8414 0.4177 0.7509; 0.8387 0.7493 0.9971; 0.8371 0.7487 0.5046; 0.6676 0.6690 0.7520; 0.8363 0.9133 0.7544", "Sc": "0.1652 0.2504 0.4934; 0.3242 0.9981 0.9904; 0.4953 0.2505 0.9953; 0.3275 0.5065 0.9964; 0.4916 0.9147 0.2459; 0.6688 0.1752 0.2492; 0.6676 0.9956 0.4993; 0.6707 0.1676 0.7452; 0.6717 0.4990 0.9953; 0.6666 0.6634 0.2469; 0.8439 0.9135 0.2437; 0.6684 0.4968 0.4990", "N": "0.0127 0.0066 0.1850; 0.1670 0.2544 0.1957; 0.9920 0.1576 0.4365; 0.1665 0.4271 0.4393; 0.9989 0.0007 0.6912; 0.1646 0.2511 0.6922; 0.0019 0.1638 0.9400; 0.1570 0.4127 0.9383; 0.0034 0.5013 0.1891; 0.1660 0.7515 0.1914; 0.0004 0.6667 0.4400; 0.1662 0.9158 0.4422; 0.0025 0.5028 0.6892; 0.1647 0.7505 0.6869; 0.0012 0.6627 0.9387; 0.1508 0.9089 0.9340; 0.3217 0.0062 0.1891; 0.4874 0.2543 0.1943; 0.3403 0.1582 0.4416; 0.4867 0.4140 0.4449; 0.3322 0.9986 0.6973; 0.4893 0.2549 0.6941; 0.3186 0.1712 0.9356; 0.4972 0.4211 0.9337; 0.3308 0.5022 0.1967; 0.4893 0.7420 0.1835; 0.3323 0.6680 0.4422; 0.4897 0.9107 0.4458; 0.3287 0.5039 0.6934; 0.4990 0.7480 0.6931; 0.3298 0.6816 0.9352; 0.5088 0.9169 0.9426; 0.6681 0.0005 0.1926; 0.8487 0.2545 0.1869; 0.6670 0.1764 0.4536; 0.8479 0.4130 0.4390; 0.6687 0.9897 0.6977; 0.8471 0.2556 0.6887; 0.6770 0.1637 0.9474; 0.8447 0.4102 0.9373; 0.6669 0.4854 0.2001; 0.8442 0.7405 0.1829; 0.6669 0.6737 0.4472; 0.8437 0.9094 0.4430; 0.6694 0.5000 0.7014; 0.8366 0.7482 0.6940; 0.6682 0.6765 0.9408; 0.8369 0.9157 0.9447"}}, "run_times": ["one phase's search with PET-MAD, and its r²SCAN+rVV10 relaxations in our DFT code, 6 runs (96 atoms): 111 to 273 s each on 8 vCPUs (AMD EPYC, Intel Xeon).", "one route's r²SCAN+rVV10 relaxations and elastic bands in our DFT code, with starts and steps from PET-MAD (96 atoms): 1,879 s on 8 vCPUs (Intel Xeon).", "r²SCAN+rVV10 single points in our DFT code, with a search for lower electronic states and Bader charges (96 atoms): 890 s on 8 vCPUs (AMD EPYC).", "the phases, bands and saddle relaxed again in r²SCAN, in our DFT code, with steps from PET-MAD (96 atoms): 1,513 s on 8 vCPUs (Intel Xeon).", "r²SCAN single points in our DFT code, with a search for lower electronic states (96 atoms): 362 s on 8 vCPUs (AMD EPYC).", "the phases, bands and saddle relaxed again in PBEsol, in our DFT code, with steps from PET-MAD (96 atoms): 685 s on 8 vCPUs (Intel Xeon).", "PBEsol single points in our DFT code, with a search for lower electronic states (96 atoms): 117 s on 8 vCPUs (AMD EPYC).", "the phases, bands and saddle relaxed again in LDA, in our DFT code, with steps from PET-MAD (96 atoms): 1,351 s on 8 vCPUs (Intel Xeon).", "LDA single points in our DFT code, with a search for lower electronic states (96 atoms): 277 s on 8 vCPUs (Intel Xeon).", "HSE06 single points in our DFT code, with a search for lower electronic states (96 atoms): 2,468 s on 16 vCPUs (AMD EPYC)."]}